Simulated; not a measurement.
{"material": "amorphous SiO₂/largely crystalline HfO₂ with an oxide layer of 50% Ba and 50% Yb", "family": "dipole layers between amorphous silica and largely crystalline hafnia", "design": {"dopant": "Ba", "codopant": "Yb", "share": 50}, "added_cations_1e14_per_cm2": {"Ba": 3.63, "Yb": 3.63}, "method": "Learned potentials made this structure. NEP89 quenched the two films, and PET-MAD relaxed them, and then, with every mass set to 25 u, melted the middle of the stack at 5000 K, held it at 3200 K for 4.5 ps, cooled it to 1400 K in 9 ps and then to 100 K, and relaxed it. r²SCAN in VASP at 420 eV (PAW, Γ point, dipole correction) then relaxed it for up to 12 steps, towards 0.12 eV/Å. Atoms tagged 0 stayed where the potentials put them, and those tagged 2 moved as one body. A threshold shift is the vacuum step of a blank, which is the same stack with a layer of HfO₂, less this stack's. The learned potential is poor for open 4f shells, so it melted Lu in place of Yb, and only the DFT relaxation tells the two apart. There Yb is trivalent, with its 4f electrons held in the core, so their levels are left out of the gap. Our DFT code has no PAW file of Eu, Gd or Yb with 4f in the core, so VASP calculated these cells. The undoped ones are our DFT code's.", "check_against_measurements": "This method missed its check: for six elements, differences between mean shifts were 0.32 V off, where 0.25 was allowed and predicting no change gives 0.44. That supports a large change's direction, and not its size. The other quantities are unchecked. No measured shift was compared for Ba. No measured shift was compared for Yb.", "limits": "There is no silicon channel, gate metal or fixed charge, and the layer was put at the interface by hand. The potentials have no explicit long-range electrostatics. PET-MAD's energies favour large dipoles more than r²SCAN's do, so it probably exaggerates differences between layers. The slab's free faces can set its gap. The melt's height is fixed by an assumed volume for each oxide, which the added thickness mostly repeats.", "note": "This is one small glass. Its step scatters from glass to glass by 0.6 to 1.2 V, depending on the layer, so only the mean of many is a prediction. A state's shares are of its weight inside VASP's PAW spheres, and another division would give other shares.", "zero_of_the_shifts": "The blank only adds HfO₂ to HfO₂, which should shift nothing, yet its vacuum step lies 0.26 ± 0.05 V from that of the stack with no layer, for an unknown cause. So the zero of these shifts is unsure by about that much, and those from the blank were mostly more negative than the measured ones.", "threshold_shift_of_all_cells_V": {"mean": -0.922, "standard_error": 0.08, "cells": 127, "mean_from_the_stack_with_no_layer": -0.654}, "r2SCAN": {"vacuum_step_hafnia_less_silica_eV": -0.669, "slab_gap_eV": 4.213, "highest_filled_state_shares": {"O": 0.97, "Si": 0.0, "Hf": 0.0, "Ba": 0.02, "Yb": 0.0}, "lowest_empty_state_shares": {"O": 0.28, "Si": 0.05, "Hf": 0.23, "Ba": 0.04, "Yb": 0.39}, "threshold_shift_V": 0.122, "largest_force_left_eV_per_angstrom": 0.17, "dopants": {"Ba": {"effective_coordination_number": 4.75, "oxygen_bond_angstrom": 2.697, "share_of_its_oxygens_on_Si": 0.67, "share_of_its_oxygens_on_Hf": 0.27}, "Yb": {"effective_coordination_number": 4.36, "oxygen_bond_angstrom": 2.168, "share_of_its_oxygens_on_Si": 0.46, "share_of_its_oxygens_on_Hf": 0.38}}, "Si_O_Si_bridges": 40, "oxygens_on_one_Si": 16, "O_O_bonds": 0}, "structure_from_the_learned_potentials": {"cell_angstrom": [10.5, 10.5, 30.0], "elements": "O O Si Si O O O O O Si O O O Si Si Si O O Si O Si O O Si O Si O Si O O O O O O O Si Si O Si O Si Si Si O O O Si Si O Si O O O O Si O O Si O O O O O O Si O O O O O Si O Hf O O O O Hf Hf Hf O O O O O Hf O Hf O Hf O O O O Hf Hf O O Hf O O O Hf Hf Hf O O O O Hf O O Hf O O Hf Hf O O O O O O O O Hf O Hf O O O O Hf O O O Hf Hf O Hf O O Hf O Ba O Ba Yb O Ba O O O O O O O Yb Yb Ba Yb O", "tags": "010111000101001111101011001110110110000000100001010000011011101101010011221212221111212121112222121211121222112221121122122111121112122122211212111111111111111111", "positions_angstrom": [[4.548, 9.423, 6.486], [9.813, 3.382, 9.637], [1.286, 8.733, 9.095], [0.694, 2.535, 9.952], [3.418, 1.186, 14.945], [3.456, 0.961, 10.82], [8.358, 1.677, 8.656], [8.595, 7.397, 7.949], [8.01, 4.345, 7.761], [5.117, 6.971, 10.178], [7.079, 8.586, 5.996], [0.876, 1.44, 11.178], [4.397, 6.359, 8.873], [4.321, 5.8, 7.376], [9.34, 5.65, 16.692], [2.16, 0.49, 15.613], [8.518, 9.052, 10.138], [5.169, 4.131, 13.157], [10.294, 6.938, 10.737], [0.946, 1.65, 8.638], [8.045, 7.658, 9.453], [2.76, 8.645, 8.407], [5.916, 1.257, 9.899], [6.28, 5.432, 17.033], [8.089, 6.135, 5.77], [7.242, 4.876, 6.416], [3.292, 7.018, 13.988], [4.415, 1.918, 9.948], [2.352, 10.014, 12.702], [6.336, 0.711, 5.514], [6.455, 7.617, 9.551], [0.833, 5.981, 11.536], [6.229, 2.314, 7.553], [6.492, 7.197, 20.97], [3.221, 5.269, 11.736], [0.662, 1.818, 7.027], [0.393, 9.435, 6.42], [3.767, 2.085, 8.488], [6.037, 2.273, 5.956], [2.039, 2.406, 6.451], [8.977, 3.139, 8.225], [6.831, 1.205, 8.554], [2.069, 0.286, 11.35], [0.237, 0.528, 6.121], [6.647, 10.227, 7.933], [4.456, 2.57, 5.815], [3.451, 2.866, 7.07], [8.752, 9.144, 11.803], [1.895, 8.942, 5.978], [1.741, 4.601, 11.718], [9.952, 2.892, 6.942], [6.951, 3.549, 5.444], [3.434, 4.455, 7.352], [9.718, 8.455, 5.827], [8.378, 7.651, 6.362], [4.615, 3.337, 10.639], [1.708, 3.727, 10.333], [3.227, 8.516, 6.833], [5.559, 8.791, 15.069], [10.174, 8.155, 11.834], [2.265, 0.383, 17.255], [3.613, 6.975, 6.506], [2.296, 7.469, 17.284], [8.921, 0.135, 12.303], [6.135, 9.835, 6.435], [8.799, 6.46, 10.338], [0.512, 7.299, 9.271], [4.207, 7.903, 11.1], [0.296, 9.447, 8.033], [5.799, 5.492, 6.81], [4.697, 4.531, 11.708], [1.564, 9.508, 10.447], [1.43, 0.163, 23.026], [5.264, 8.917, 22.547], [9.161, 7.24, 20.403], [0.061, 0.167, 24.499], [6.178, 0.156, 20.771], [9.267, 1.912, 24.126], [1.429, 7.163, 23.025], [9.267, 8.911, 24.129], [3.46, 1.652, 19.692], [8.873, 1.756, 17.551], [4.245, 6.87, 19.878], [7.547, 8.434, 12.597], [5.31, 7.166, 24.505], [5.344, 8.74, 20.36], [8.121, 0.162, 24.555], [2.397, 3.545, 19.246], [2.541, 1.913, 22.743], [10.201, 5.537, 20.213], [1.18, 7.353, 20.91], [6.49, 3.641, 20.969], [0.062, 7.166, 24.5], [8.121, 3.663, 24.553], [4.014, 8.912, 24.13], [6.678, 7.163, 23.031], [1.642, 5.44, 19.324], [0.014, 5.419, 22.542], [10.118, 2.044, 20.545], [7.789, 1.913, 22.743], [0.784, 1.936, 18.887], [9.574, 4.094, 16.149], [5.643, 5.416, 20.342], [1.429, 3.663, 23.026], [2.186, 0.191, 19.206], [8.121, 7.162, 24.556], [5.31, 0.165, 24.504], [7.79, 5.414, 22.742], [10.102, 6.822, 15.916], [5.376, 2.092, 20.297], [7.792, 8.912, 22.743], [5.31, 3.665, 24.505], [4.013, 5.412, 24.131], [7.517, 2.05, 14.627], [1.08, 0.191, 20.927], [4.014, 1.912, 24.132], [0.174, 2.603, 16.983], [1.265, 3.431, 20.923], [0.015, 8.917, 22.543], [5.263, 5.418, 22.548], [6.469, 1.831, 18.684], [0.061, 3.664, 24.498], [2.869, 3.664, 24.553], [1.92, 3.564, 17.272], [9.063, 0.213, 20.127], [7.682, 0.127, 18.582], [4.266, 4.0, 19.754], [6.679, 0.162, 23.032], [3.479, 9.238, 19.664], [6.774, 0.265, 16.642], [6.017, 3.953, 16.439], [2.869, 0.163, 24.554], [2.42, 7.334, 19.248], [0.014, 1.918, 22.541], [2.543, 8.913, 22.739], [8.833, 9.257, 17.465], [9.266, 5.413, 24.128], [6.678, 3.663, 23.031], [5.263, 1.918, 22.547], [7.177, 2.212, 16.487], [6.541, 5.433, 18.607], [2.868, 7.163, 24.553], [10.151, 8.894, 20.518], [2.542, 5.413, 22.741], [6.294, 6.601, 13.633], [9.249, 3.753, 20.322], [5.997, 0.255, 13.513], [6.902, 8.47, 16.654], [1.364, 3.805, 13.021], [3.313, 3.832, 14.939], [0.764, 1.461, 15.459], [9.676, 5.63, 18.264], [6.374, 8.994, 18.658], [5.258, 6.592, 16.535], [7.714, 6.081, 16.387], [1.798, 9.41, 15.318], [5.661, 5.715, 11.11], [3.632, 8.034, 15.69], [0.372, 8.543, 16.769], [9.726, 2.197, 13.342], [2.508, 7.89, 12.327], [0.868, 8.956, 18.892]]}, "structure_after_r2SCAN": {"cell_angstrom": [10.5, 10.5, 30.0], "elements": "O O Si Si O O O O O Si O O O Si Si Si O O Si O Si O O Si O Si O Si O O O O O O O Si Si O Si O Si Si Si O O O Si Si O Si O O O O Si O O Si O O O O O O Si O O O O O Si O Hf O O O O Hf Hf Hf O O O O O Hf O Hf O Hf O O O O Hf Hf O O Hf O O O Hf Hf Hf O O O O Hf O O Hf O O Hf Hf O O O O O O O O Hf O Hf O O O O Hf O O O Hf Hf O Hf O O Hf O Ba O Ba Yb O Ba O O O O O O O Yb Yb Ba Yb O", "tags": "010111000101001111101011001110110110000000100001010000011011101101010011221212221111212121112222121211121222112221121122122111121112122122211212111111111111111111", "positions_angstrom": [[4.548, 9.423, 6.486], [9.825, 3.392, 9.624], [1.286, 8.733, 9.095], [0.69, 2.53, 9.961], [3.652, 1.292, 15.046], [3.43, 0.964, 10.791], [8.358, 1.677, 8.656], [8.595, 7.397, 7.949], [8.01, 4.345, 7.761], [5.126, 6.972, 10.18], [7.079, 8.586, 5.996], [0.862, 1.43, 11.183], [4.397, 6.359, 8.873], [4.321, 5.8, 7.376], [9.584, 5.804, 16.804], [2.414, 0.606, 15.774], [8.547, 9.048, 10.16], [5.224, 4.159, 13.191], [10.319, 6.923, 10.742], [0.946, 1.65, 8.638], [8.064, 7.657, 9.467], [2.76, 8.645, 8.407], [5.915, 1.266, 9.896], [6.516, 5.566, 17.159], [8.089, 6.135, 5.77], [7.242, 4.876, 6.416], [3.479, 7.124, 14.052], [4.413, 1.923, 9.956], [2.371, 10.027, 12.709], [6.336, 0.711, 5.514], [6.471, 7.617, 9.564], [0.851, 5.959, 11.546], [6.229, 2.314, 7.553], [6.65, 7.38, 21.102], [3.239, 5.262, 11.796], [0.662, 1.818, 7.027], [0.393, 9.435, 6.42], [3.767, 2.085, 8.488], [6.037, 2.273, 5.956], [2.039, 2.406, 6.451], [8.977, 3.139, 8.225], [6.831, 1.205, 8.554], [2.064, 0.279, 11.348], [0.237, 0.528, 6.121], [6.647, 10.227, 7.933], [4.456, 2.57, 5.815], [3.451, 2.866, 7.07], [8.779, 9.118, 11.832], [1.895, 8.942, 5.978], [1.76, 4.589, 11.744], [9.952, 2.892, 6.942], [6.951, 3.549, 5.444], [3.434, 4.455, 7.352], [9.718, 8.455, 5.827], [8.378, 7.651, 6.362], [4.621, 3.329, 10.686], [1.718, 3.708, 10.365], [3.227, 8.516, 6.833], [5.748, 8.872, 15.204], [10.196, 8.135, 11.848], [2.558, 0.508, 17.408], [3.613, 6.975, 6.506], [2.519, 7.643, 17.443], [8.965, 0.091, 12.391], [6.135, 9.835, 6.435], [8.819, 6.452, 10.344], [0.512, 7.299, 9.271], [4.187, 7.898, 11.086], [0.296, 9.447, 8.033], [5.799, 5.492, 6.81], [4.727, 4.54, 11.741], [1.544, 9.52, 10.442], [1.55, 0.354, 23.145], [5.384, 9.108, 22.666], [9.37, 7.406, 20.486], [0.181, 0.357, 24.618], [6.342, 0.342, 20.924], [9.387, 2.103, 24.245], [1.549, 7.354, 23.144], [9.387, 9.102, 24.248], [3.64, 1.838, 19.851], [9.081, 1.888, 17.623], [4.436, 7.061, 20.002], [7.569, 8.397, 12.6], [5.43, 7.357, 24.624], [5.518, 8.925, 20.496], [8.241, 0.353, 24.673], [2.591, 3.724, 19.382], [2.662, 2.104, 22.861], [10.403, 5.695, 20.33], [1.353, 7.547, 21.046], [6.637, 3.822, 21.093], [0.182, 7.356, 24.618], [8.241, 3.854, 24.672], [4.134, 9.102, 24.249], [6.798, 7.354, 23.15], [1.858, 5.622, 19.486], [0.134, 5.609, 22.66], [10.312, 2.21, 20.661], [7.91, 2.104, 22.861], [0.984, 2.093, 19.001], [9.838, 4.257, 16.264], [5.811, 5.601, 20.462], [1.549, 3.854, 23.144], [2.388, 0.371, 19.356], [8.241, 7.353, 24.674], [5.43, 0.356, 24.622], [7.91, 5.605, 22.86], [10.362, 6.967, 16.019], [5.562, 2.266, 20.408], [7.912, 9.103, 22.862], [5.43, 3.856, 24.624], [4.134, 5.603, 24.25], [7.715, 2.152, 14.745], [1.249, 0.383, 21.055], [4.134, 2.102, 24.25], [0.386, 2.762, 17.118], [1.425, 3.617, 21.044], [0.135, 9.108, 22.661], [5.384, 5.608, 22.666], [6.66, 1.948, 18.795], [0.181, 3.855, 24.616], [2.989, 3.854, 24.672], [2.127, 3.721, 17.414], [9.257, 0.379, 20.235], [7.884, 0.263, 18.706], [4.464, 4.183, 19.826], [6.799, 0.353, 23.15], [3.654, 9.421, 19.849], [6.993, 0.359, 16.754], [6.286, 4.076, 16.578], [2.989, 0.353, 24.672], [2.613, 7.522, 19.408], [0.134, 2.108, 22.659], [2.663, 9.104, 22.858], [9.038, 9.38, 17.614], [9.386, 5.604, 24.246], [6.798, 3.854, 23.15], [5.383, 2.109, 22.666], [7.375, 2.308, 16.606], [6.728, 5.634, 18.74], [2.988, 7.353, 24.671], [10.339, 9.061, 20.636], [2.662, 5.604, 22.859], [6.369, 6.598, 13.741], [9.449, 3.914, 20.395], [6.18, 0.32, 13.666], [7.113, 8.603, 16.8], [1.401, 3.81, 13.067], [3.377, 3.898, 14.991], [1.032, 1.595, 15.635], [9.92, 5.787, 18.377], [6.558, 9.171, 18.801], [5.458, 6.676, 16.622], [7.951, 6.219, 16.511], [2.025, 9.538, 15.457], [5.669, 5.724, 11.12], [3.848, 8.109, 15.798], [0.603, 8.681, 16.926], [9.928, 2.073, 13.5], [2.569, 7.898, 12.404], [1.079, 9.142, 19.028]]}, "run_times": ["melt and quench of 2 cells with the learned potential PET-MAD, 64 runs (162 atoms): 2,030 to 5,521 s each on 4 vCPUs (AMD EPYC, Intel Xeon).", "r²SCAN relaxation in VASP, 128 runs (162 atoms): 865 to 6,816 s each on 16 vCPUs (AMD EPYC, Intel Xeon).", "HSE06 single point in VASP, 4 runs (162 atoms): 1,138 to 2,024 s each on 16 vCPUs (AMD EPYC, Intel Xeon)."]}